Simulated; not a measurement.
{"formula": "Ba5Te4Se", "space_group": "Immm", "property": "spin–orbit splittings at the band edges", "method": {"name": "r²SCAN with spin–orbit coupling", "program": "dft", "known_error": "In our tests on 11 semiconductors with no atom heavier than tellurium, r²SCAN's split-off energies were typically 5% under the measured ones (in Carrier and Wei, arXiv:cond-mat/0403409), while its gaps are usually too narrow, and its spin splittings have had only one test against measurement (Sakano et al., arXiv:1205.3005)."}, "notes": ["The bands, and so the gap, were made self-consistent with spin–orbit coupling, with no atom moved.", "The crystal has an inversion, which with time reversal keeps every level twofold, so no band's spins are split.", "Coordinates of k are in the reciprocal axes of the conventional cell.", "The remaining notes are on the crystal's structure and ground state.", "The gap in r²SCAN+rVV10 is typically 20 to 30% too narrow, by our tests.", "With spin–orbit coupling a gap in r²SCAN+rVV10 is usually too narrow, so it needn't be nearer the real one than the gap without."], "structure": {"cell": {"a": 4.894, "b": 6.948, "c": 24.544}, "sites": [["Ba", "2a", 0, 0, 0], ["Ba", "4i", 0, 0, 0.2014], ["Ba", "4i", 0, 0, 0.4066], ["Te", "4j", 0.5, 0, 0.0997], ["Te", "4j", 0.5, 0, 0.3032], ["Se", "2d", 0.5, 0, 0.5]], "relaxed_in": "r²SCAN+rVV10", "starting_structure": "a calculated one from the Alexandria database"}, "values": {"r²SCAN_gap_without_the_coupling_eV": 1.97, "r²SCAN_gap_with_the_coupling_eV": 1.73, "valence_top_at": "Γ", "conduction_bottom_at": "zone-boundary point k = (0.5, 0, 0.5)", "valence_spin_splitting_meV": 0, "valence_spin_splitting_coefficient_α_eV_Å": 0, "conduction_spin_splitting_meV": 0, "conduction_spin_splitting_coefficient_α_eV_Å": 0}, "ground_state": {"method": "r²SCAN+rVV10", "program": "dft", "energy_above_hull_meV_per_atom": 12, "magnetic_order": "none"}, "notes_on_the_results": {"notes": ["Without the coupling, the valence edge at Γ has three levels within 59 meV. With it, the second pair of levels there lies 41 meV lower than the first, and the third 582 meV lower. The closest fit to one threefold level has a split-off energy of 560 meV. That doesn't count as a value, since without the coupling another level lies 414 meV lower, and the coupling here may be strong enough to mingle the two.", "Without the coupling, the conduction edge isn't a threefold level that lies clear of the other bands, so it gets no split-off energy."]}, "run_times": {"this_property": ["r²SCAN single point, 2 runs (10 atoms): 10 s (25 k-points) and 18 s (96 k-points) on 4 vCPUs (AMD EPYC).", "r²SCAN single point with band energies, 2 runs (10 atoms, 25 k-points): 15 s (bands at 22 k-points) and 19 s (bands at 36 k-points) on 4 vCPUs (AMD EPYC).", "r²SCAN+SOC single point with band energies (10 atoms, 25 k-points, with a search for the band edges over many further k-points): 24 s on 16 vCPUs (AMD EPYC).", "Together these used 11 vCPU-minutes."]}}